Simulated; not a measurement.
{"formula": "C9H14AgN5S3", "space_group": "P6_3/m", "property": "lattice thermal conductivity", "of": {"temperature_K": 300}, "method": {"name": "the phonons' Boltzmann equation with three-phonon, four-phonon and isotope scattering, and wave-like tunnelling between branches, on forces from r²SCAN+rVV10", "program": "The DFT code, phono3py 4.13 and FourPhonon 1.3, with our own scripts for the force constants", "known_error": "In our tests near 300 K, some in PBEsol, crystals that were too anharmonic for this method or had imaginary modes came out at 0.3 to 4 times the measured value."}, "notes": ["Wavevectors q are in the reciprocal axes of the conventional cell.", "The remaining notes are on the crystal's structure and ground state.", "r²SCAN+rVV10 puts Cu's and Ag's filled d levels too high, so such a compound's gap is typically 0.6 to 1.1 eV too narrow, and can close."], "caution": "Some of these results are doubtful; see the notes after them.", "values": {"conductivity_W_per_m_K": null}, "structure": {"cell": {"a": 10.066, "c": 7.117}, "sites": [["Ag", "2b", 0, 0, 0], ["C", "6h", 0.1767, 0.3563, 0.25], ["C", "12i", 0.1761, 0.6236, 0.6425], ["N", "4f", "1/3", "2/3", 0.5752], ["N", "6h", 0.1549, 0.4607, 0.25], ["H", "4f", "1/3", "2/3", 0.0699], ["H", "12i", 0.0984, 0.5102, 0.5866], ["H", "12i", 0.148, 0.7066, 0.5847], ["S", "6h", 0.0027, 0.7903, 0.25]], "relaxed_in": "r²SCAN+rVV10", "starting_structure": "a measured one from the Crystallography Open Database"}, "ground_state": {"method": "r²SCAN+rVV10", "program": "dft", "energy_above_hull_meV_per_atom": 196, "magnetic_order": "none"}, "notes_on_the_results": {"notes": ["The conductivity isn't settled, since the calculation gives its phonons a mean width of 27.0% of their frequencies, counting none as over 100%, which is too wide for the method, whose limit is 8%. That width may be the method's error, since the crystal has stiff bonds, with phonons up to 3283 cm⁻¹, and where such bonds swing, as in a molecular ion, this method can overstate four-phonon scattering. Without four-phonon scattering, whose calculated rates are unsure once they are so high, the mean width would be 7.3%. The fitted force constants give no imaginary phonon.", "Much of the heat would pass by tunnelling between modes, which this method overestimates in a crystal of weakly bound layers, chains or molecules. The solution itself came to 1.09 W/(m K), as a mean over directions. That and the figures below may be far off, and count as no values. In our tests, crystals that were too anharmonic mostly came out at 0.4 to 0.9 times their measured conductivities, but CuI at 4 times. The force constants were fitted to the forces in 24 randomly displaced supercells, with Born charges found by perturbation theory with r²SCAN.", "By direction, the solution came to 1.26 W/(m K) in the plane of a and b, and 0.75 along c. The lowest isn't settled, since much of it is tunnelling between modes, which this method overestimates across weakly bound layers or chains. The middle principal value, 1.26, may be too high, since 92% of it is tunnelling between modes, which this method overestimates across weakly bound chains or molecules.", "The heat capacity is 1.72 MJ/(m³ K). In displacements as large as classical thermal motion's, the cubic forces are 14% of the harmonic ones. The strongest bonds set that figure, which says little of a loosely held atom. Over all the modes, most of which carry little heat, the phonons' widths are on average 27.0% of their frequencies, and would be 7.3% without four-phonon scattering. Four-phonon collisions make 31% of the scattering of those that carry the heat.", "Half of the heat is carried by phonons below 30 cm⁻¹, and nine tenths below 166, in a spectrum that reaches 3283 and whose widest gap runs from 2113 to 3098. Half is carried by free paths of over 2.3 nm, in modes that hold 0.85% of the heat capacity. Half is carried by phonons that are faster than 1.5 km/s, and half by those that live longer than 2.1 ps. These medians follow whichever modes still carry the heat, so more scattering can raise them.", "By frequency, in steps of 20 cm⁻¹ from zero, the shares of the heat are 10, 50, 10, 9, 4, 3, 3, 1, 2 and 4%, with 4% above 200. By branch, counted from the lowest at each wavevector, the first 6 carry 26, 30, 2, 0, 2 and 3%, and the other 186 together 36%.", "These are the 8 modes with the largest shares of the heat on this mesh of 45 wavevectors, each with its number of equivalent wavevectors, its frequency, speed and lifetime, and their joint share: branch 2 at q = (1/3, 0, 0), ×6, 25 cm⁻¹, 1.9 km/s, 4.1 ps, 20.4%; branch 1 at q = (1/3, 0, 0), ×6, 25 cm⁻¹, 1.6 km/s, 3.0 ps, 10.5%; branch 1 at q = (1/3, 0, 1/5), ×12, 30 cm⁻¹, 1.5 km/s, 2.1 ps, 10.3%; branch 2 at q = (0, 0, 1/5), ×2, 19 cm⁻¹, 2.0 km/s, 3.5 ps, 4.8%; branch 1 at q = (0, 0, 1/5), ×2, 19 cm⁻¹, 2.0 km/s, 3.5 ps, 4.8%; branch 2 at q = (1/3, 0, 1/5), ×12, 32 cm⁻¹, 0.98 km/s, 2.0 ps, 4.5%; branch 9 at q = (1/3, 0, 1/5), ×12, 68 cm⁻¹, 1.9 km/s, 0.62 ps, 3.4%; branch 6 at q = (1/3, 0, 1/5), ×12, 51 cm⁻¹, 1.6 km/s, 0.72 ps, 2.7%. The modes nearest Γ also stand for the longer waves that the mesh misses, so their shares, and those of the lowest frequencies, depend on the mesh. The four-phonon rates are sampled at random, so the lifetime and share of a mode that is scattered mostly that way can be far off.", "It would be 11% higher without four-phonon scattering, the same with one isotope of each element, and the same by relaxation times. Tunnelling between modes gives 88% of it, or 0.97 W/(m K), which is left out of the shares of the heat above. Our own correction for the longest sound waves, which phono3py's mesh samples poorly, gives 3% of the conductivity. In grains of 100 nm, whose walls scatter every phonon, it is 1.09 W/(m K), or 100% as much. That includes 0.97 W/(m K) of tunnelling, which was calculated again with the walls' scattering added to the modes' widths. Of the heat in those grains, tunnelling aside, half is carried below 30 cm⁻¹ and nine tenths below 171, and the lowest three branches carry 57%. Tunnelling isn't calculated again for the mean values without four-phonon scattering and with one isotope of each element, but is held at 0.97 W/(m K).", "By the fitted force constants, the lowest optical mode at Γ is 35 cm⁻¹, moving the atoms mostly perpendicular to c, with 94% of its kinetic energy on Ag; and the lowest mode of the waves that double the cell, at M, is 31 cm⁻¹, moving the atoms mostly along c, with 61% of its kinetic energy on Ag and 31% on S. Under 40 cm⁻¹ the fit can be off by tens of cm⁻¹, and can hide a weak instability. A mode can be low because its atoms are heavy, so these shares needn't show which atom is held most loosely.", "At 300 K its phonons are strongly damped. Heat then also shifts their frequencies, which is left out, and can change the value by a third or more. The widths and the four-phonon share may be too high, and the conductivity too low, since the crystal has stiff bonds, with phonons up to 3283 cm⁻¹, and where such bonds swing, as in a molecular ion, this method can overstate four-phonon scattering. Hydrogen's zero-point motion is large, and its effect on the force constants is left out. In our test, r²SCAN gave LiH 1.5 times its measured conductivity, and NaH 3 times a pressed pellet's.", "A separate calculation of its harmonic spectrum, by frozen waves, found no imaginary mode at its own wavevectors."]}, "run_times": {"this_property": ["Drawing of randomly displaced supercells: 5 s on 4 vCPUs (Intel Xeon).", "r²SCAN+rVV10 single point, 28 runs: from 8 s (192 atoms, 2 k-points) to 39 s (320 atoms, 2 k-points) on 16 vCPUs, summing to 9.3 min.", "r²SCAN DFPT permittivity and Born charges with their ground state (64 atoms, 36 k-points, further k-points of its own for the field's response): 30 s on 16 vCPUs (AMD EPYC).", "phono3py and FourPhonon, phonon Boltzmann transport with three-phonon scattering and randomly sampled four-phonon processes, after a fit of force constants to given forces (64 atoms, 45 three-phonon q-points): 7.6 min on 16 vCPUs (Intel Xeon).", "Together these used 4.7 vCPU-hours."]}}